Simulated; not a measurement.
{"formula": "Pd2GeSb", "space_group": "Pmc2_1", "property": "plasma frequency and Fermi velocity", "method": {"name": "r²SCAN", "program": "The DFT code and BoltzTraP2 26.3.1", "known_error": "In our tests on 28 metals, its plasma frequencies missed the measured ones by 13% in the median and were mostly too high, most of all in the magnets Fe and FeSn, at 1.7 and 2.6 times the measured."}, "notes": ["BoltzTraP2 interpolated the bands from 594 irreducible k-points. The sums over the Fermi surface are at 300 K, without spin–orbit coupling. The plasma frequency is Drude's, unscreened. All electrons are taken to have one mean free path λ, which isn't calculated. Correlations that make electrons heavier are left out."], "values": {"plasma_frequency_eV": 5.7, "rms_fermi_velocity_1e5_m_per_s": 7.63, "resistivity_times_mean_free_path_1e-16_ohm_m2": 12.2, "lowest_plasma_frequency_eV": 4.85, "highest_plasma_frequency_eV": 6.42, "resistivity_times_mean_free_path_along_best_axis_1e-16_ohm_m2": 9.66, "resistivity_times_mean_free_path_along_worst_axis_1e-16_ohm_m2": 16.4}, "structure": {"cell": {"a": 3.896, "b": 6.629, "c": 5.739}, "sites": [["Pd", "2a", 0, 0.0607, 0], ["Pd", "2b", 0.5, 0.4609, 0.0037], ["Ge", "2a", 0, 0.3459, 0.2872], ["Sb", "2b", 0.5, 0.1665, 0.69]], "relaxed_in": "r²SCAN", "starting_structure": "a calculated one from the Open Quantum Materials Database"}, "ground_state": {"method": "r²SCAN", "program": "dft", "energy_above_hull_meV_per_atom": 73, "magnetic_order": "none"}, "notes_on_the_results": {"notes": ["The plasma frequency is 6.42 eV along a, 5.71 along b and 4.85 along c, with a root mean square of 5.70. On their own k-mesh, these sums have 0.40 states per eV and atom at the Fermi level.", "The resistivity times λ is 9.66 × 10⁻¹⁶ Ω m² along a, 12.2 along b and 16.4 along c, with a harmonic mean of 12.2."]}, "run_times": {"this_property": ["r²SCAN single point with band energies (8 atoms, 280 k-points, bands at 96 k-points): 45 s on 4 vCPUs (Intel Xeon).", "r²SCAN single point with band energies, 4 runs (8 atoms, 280 k-points): from 18 s (bands at 236 k-points) to 46 s (bands at 320 k-points) on 16 vCPUs (Intel Xeon), summing to 1.9 min.", "BoltzTraP2, band interpolation and Boltzmann transport, 3 runs (8 atoms, 6 bands): from 10 s (236 irreducible k-points) to 12 s (96 irreducible k-points) on 4 vCPUs (AMD EPYC), summing to 32 s.", "Together these used 36 vCPU-minutes."]}}